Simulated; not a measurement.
{"formula": "Mg8Ga2Si", "space_group": "C2/m", "property": "electric field gradients and quadrupole couplings", "method": {"name": "r²SCAN", "program": "dft", "known_error": "In our tests on 74 crystals, 83 quadrupole couplings of various elements lay typically 10% from the measured ones, and within 25% four times in five, though small ones can be far off."}, "notes": ["The gradients are for atoms at rest. Vzz is the tensor's principal value of largest size. A coupling is the size of eQVzz/h, for the isotope's tabulated quadrupole moment Q (Stone, IAEA, INDC(NDS)-0833, 2021). A site's number counts its element's sites in the structure's order."], "caution": "Some of these results are doubtful; see the notes after them.", "structure": {"cell": {"a": 16.09, "b": 4.52, "c": 6.601, "beta": 111.76}, "sites": [["Mg", "4i", 0.0929, 0, 0.4502], ["Mg", "4i", 0.1659, 0, 0.9476], ["Mg", "4i", 0.2987, 0, 0.7028], ["Mg", "4i", 0.4756, 0, 0.2173], ["Ga", "4i", 0.3238, 0, 0.315], ["Si", "2a", 0, 0, 0]], "relaxed_in": "r²SCAN", "starting_structure": "a calculated one from the Alexandria database"}, "values": {"sites": {"Mg1": {"Vzz_1e21_V_per_m2": 1.07, "asymmetry": 0.0, "isotope": "25Mg", "quadrupole_coupling_size_MHz": 5.15, "highest_NQR_line_MHz": 1.54}, "Mg2": {"Vzz_1e21_V_per_m2": -0.12, "asymmetry": 0.38, "isotope": "25Mg", "quadrupole_coupling_size_MHz": 0.574, "highest_NQR_line_MHz": 0.168}, "Mg3": {"Vzz_1e21_V_per_m2": -1.0, "asymmetry": 0.73, "isotope": "25Mg", "quadrupole_coupling_size_MHz": 4.83, "highest_NQR_line_MHz": 1.33}, "Mg4": {"Vzz_1e21_V_per_m2": 1.01, "asymmetry": 0.08, "isotope": "25Mg", "quadrupole_coupling_size_MHz": 4.86, "highest_NQR_line_MHz": 1.46}, "Ga": {"Vzz_1e21_V_per_m2": 3.0, "asymmetry": 0.82, "Vzz_axis": "towards a neighbouring Mg", "isotope": "69Ga", "quadrupole_coupling_size_MHz": 12.4, "highest_NQR_line_MHz": 6.86}, "Si": {"Vzz_1e21_V_per_m2": 1.38, "asymmetry": 0.2}}}, "ground_state": {"method": "r²SCAN", "program": "dft", "energy_above_hull_meV_per_atom": 72, "magnetic_order": "none"}, "notes_on_the_results": {"notes": ["At Ga, a coarser mesh of k-points changes the gradient by 6%.", "By Löwdin's projections, Ga's p orbital along the axis of Vzz holds 1.30 electrons, and the two across it 1.36 each on average. These counts move charge from anions to cations, so they compare only between sites with like neighbours, and to about 0.03 electron. In our tests an imbalance of under 0.2 electron followed the gradient poorly.", "At Mg1, Mg2, Mg3, Mg4 and Si, a coarser mesh of k-points may change the gradient by up to a quarter, or by 0.04 × 10²¹ V/m² where it is small.", "Where the asymmetry is near 1, Vzz's sign and axis say little."]}, "run_times": {"this_property": ["r²SCAN single point with electric field gradients, 2 runs (11 atoms): 11 s (432 k-points) and 17 s (960 k-points) on 16 vCPUs (AMD EPYC).", "r²SCAN single point (11 atoms, 432 k-points): 12 s on 16 vCPUs (AMD EPYC).", "Together these used 11 vCPU-minutes."]}}